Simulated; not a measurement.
{"formula": "SrSbAsO6", "space_group": "P312", "property": "spin–orbit splittings at the band edges", "method": {"name": "r²SCAN with spin–orbit coupling", "program": "dft", "known_error": "In our tests on 11 semiconductors with no atom heavier than tellurium, r²SCAN's split-off energies were typically 5% under the measured ones (in Carrier and Wei, arXiv:cond-mat/0403409), while its gaps are usually too narrow, and its spin splittings have had only one test against measurement (Sakano et al., arXiv:1205.3005)."}, "notes": ["The bands, and so the gap, were made self-consistent with spin–orbit coupling, with no atom moved.", "Coordinates of k are in the reciprocal axes of the conventional cell.", "The remaining notes are on the crystal's structure and ground state.", "The gap in r²SCAN is typically 20 to 30% too narrow, by our tests."], "values": {"r²SCAN_gap_without_the_coupling_eV": 3.91, "r²SCAN_gap_with_the_coupling_eV": 3.91, "valence_top_at": "near k = (0.33, 0.33, 0.25)", "conduction_bottom_at": "Γ", "valence_spin_splitting_meV": 5, "conduction_spin_splitting_meV": 0, "conduction_spin_splitting_coefficient_α_eV_Å": "under 0.05"}, "structure": {"cell": {"a": 5.088, "c": 5.422}, "sites": [["Sr", "1a", 0, 0, 0], ["Sb", "1d", "1/3", "2/3", 0.5], ["As", "1f", "2/3", "1/3", 0.5], ["O", "6l", 0.3896, 0.0204, 0.3031]], "relaxed_in": "r²SCAN", "starting_structure": "a calculated one from the Alexandria database"}, "ground_state": {"method": "r²SCAN", "program": "dft", "energy_above_hull_meV_per_atom": 17, "magnetic_order": "none"}, "notes_on_the_results": {"notes": ["Without the coupling, neither edge is a threefold level that lies clear of the other bands, so no split-off energy is given.", "Spins at the valence edge: the band's two branches lie 5.2 meV apart. The edge is a valley away from the k-points at which time reversal makes them meet, so it has no linear coefficient.", "Spins at the conduction edge: the band's two branches lie within 1 meV of each other. Near Γ they have no splitting that is linear in k, or one with a coefficient under 0.05 eV Å."]}, "run_times": {"this_property": ["r²SCAN+SOC single point with band energies (9 atoms, 81 k-points, with a search for the band edges over many further k-points): 20 s on 16 vCPUs (AMD EPYC)."]}}